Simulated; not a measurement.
{"formula": "C10H22Br2N4O2", "space_group": "P-1", "property": "orbital make-up of the electronic states", "method": {"name": "r²SCAN+rVV10, with Löwdin's projections of the states", "program": "our DFT code", "known_error": "In our tests on 61 crystals, our DFT code and VASP agreed within 0.05 eV on a centre and 1 point on a share nine times in ten, but another choice of orbitals often changes a share by 10 to 60% of itself, and typically moves a centre by 0.1 eV, or by 0.3 for an early metal's d and 0.7 for a metal's p."}, "notes": ["Our DFT code projects the states on free atoms' orbitals, made orthogonal by Löwdin's method, and our own script averages over energy, so counts and shares are approximate.", "A shell's centre is the mean energy of the middle 80% of its filled states, over all its element's atoms, and its marks are the means around their 10% and 90% points. Its count includes its share of the bonds, so a formally empty shell has one too.", "Energies are from the valence-band top, and states are counted down to −12 eV. A shell may have gaps between its marks, so its centre is a mean and needn't be a level. Weight in a distant band can pull a mark far out, and the centre too.", "The shares of the highest filled and the lowest empty state are means over any states that are degenerate with them. Those within 0.3 eV can differ, since a flatter band nearby can outweigh that state.", "The rest of the states lies in shells that aren't named, such as most elements' outer s, or in no orbital, as between the atoms.", "These states are calculated without spin–orbit coupling, which would split Br 4p.", "The remaining notes are on the crystal's structure and ground state.", "In a crystal of molecules, the gap in r²SCAN+rVV10 was typically 35 to 45% narrower than by G₀W₀ in our tests."], "caution": "Some of these results are doubtful; see the notes after them.", "values": {"filled_shells": {"C 2p": {"electrons_per_atom": 2.7, "centre_eV": -5.4, "lower_mark_eV": -8.8, "upper_mark_eV": -3.1}, "H 1s": {"electrons_per_atom": 0.6, "centre_eV": -5.71, "lower_mark_eV": -10.0, "upper_mark_eV": -3.2}, "O 2p": {"electrons_per_atom": 4.7, "centre_eV": -3.11, "lower_mark_eV": -7.0, "upper_mark_eV": -1.0}, "N 2p": {"electrons_per_atom": 3.6, "centre_eV": -6.46, "lower_mark_eV": -10.1, "upper_mark_eV": -1.1}, "Br 4p": {"electrons_per_atom": 5.7, "centre_eV": -0.24, "lower_mark_eV": -0.7, "upper_mark_eV": -0.1}}, "shares_within_0.3_eV_of_the_valence_band_top_percent": {"Br 4p": 90, "C 2p": 3, "N 2p": 3, "O 2p": 2, "H 1s": 1, "the rest": 1}, "shares_within_0.3_eV_of_the_conduction_band_bottom_percent": {"C 2p": 49, "O 2p": 18, "N 2p": 14, "H 1s": 10, "the rest": 9}, "shares_of_the_highest_filled_state_percent": {"Br 4p": 94, "C 2p": 2, "N 2p": 1, "O 2p": 1, "the rest": 1}, "shares_of_the_lowest_empty_state_percent": {"C 2p": 50, "O 2p": 18, "N 2p": 14, "H 1s": 9, "Br 4p": 1, "the rest": 8}}, "structure": {"cell": {"a": 5.119, "b": 8.01, "c": 9.551, "alpha": 108.41, "beta": 103.66, "gamma": 98.34}, "sites": [["C", "2i", 0.0424, 0.1527, 0.336], ["C", "2i", 0.1655, 0.0221, 0.7005], ["C", "2i", 0.2468, 0.1416, 0.8688], ["C", "2i", 0.3215, 0.7144, 0.788], ["C", "2i", 0.3966, 0.6307, 0.9097], ["H", "2i", 0.0224, 0.8216, 0.8804], ["H", "2i", 0.0685, 0.2466, 0.4521], ["H", "2i", 0.0969, 0.3749, 0.2687], ["H", "2i", 0.0629, 0.0985, 0.6365], ["H", "2i", 0.2436, 0.1279, 0.3298], ["H", "2i", 0.2189, 0.5281, 0.8982], ["H", "2i", 0.3161, 0.6222, 0.6746], ["H", "2i", 0.3452, 0.9982, 0.6614], ["H", "2i", 0.3668, 0.7633, 0.136], ["H", "2i", 0.4727, 0.841, 0.8193], ["H", "2i", 0.4394, 0.4372, 0.113], ["O", "2i", 0.0752, 0.1483, 0.9419], ["N", "2i", 0.0421, 0.7526, 0.7733], ["N", "2i", 0.49, 0.7627, 0.0665], ["Br", "2i", 0.2895, 0.665, 0.3601]], "relaxed_in": "r²SCAN+rVV10", "starting_structure": "a measured one from the Crystallography Open Database"}, "ground_state": {"method": "r²SCAN+rVV10", "program": "our DFT code", "energy_above_hull_meV_per_atom": 116, "magnetic_order": "none"}, "notes_on_the_results": {"notes": ["What a shell has below the lowest energy that is counted, as in the 2s bands of N, O and F, is left out, so its count can be short. That limit may run through a band here, so the marks and centres of H 1s and N 2p may depend on it."]}, "run_times": {"this_property": ["Our DFT code, r²SCAN+rVV10 single point with density of states (40 atoms, 60 k-points, 672-point k-mesh for the density of states): 70 s on 16 vCPUs (AMD EPYC)."]}}